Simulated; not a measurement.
{"formula": "CsHg2InBr8", "space_group": "P-1", "property": "Bader charges", "method": {"name": "r²SCAN+rVV10, with Bader's analysis of the density", "program": "our DFT code", "known_error": "In our tests on over 100 crystals, our DFT code's and VASP's mean charges of an element differed by 0.01 e in the median, and by about 0.3 e at most, in perchlorates, where our DFT code's match a calculation with all the electrons."}, "notes": ["Sites are numbered by element in the order of the structure's list, and are given only where an element's atoms differ by 0.05 e or more.", "A Bader charge is not an oxidation state: in a salt it's usually smaller, and in an alloy it also counts how the atoms share the space.", "Our own script averages the atoms' charges, and gives any maximum of the density on a bond between two like atoms of a non-metal or metalloid to those atoms.", "The values leave out spin–orbit coupling.", "The remaining notes are on the crystal's structure and ground state.", "The gap of a halide in r²SCAN+rVV10 is typically 25 to 35% too narrow, by our tests."], "caution": "The crystal's structure or ground state is in some doubt; see the notes after the results.", "structure": {"cell": {"a": 6.94, "b": 6.788, "c": 8.783, "alpha": 73.66, "beta": 83.73, "gamma": 81.09}, "sites": [["Cs", "1a", 0, 0, 0], ["Hg", "2i", 0.5357, 0.4802, 0.2232], ["In", "1g", 0, 0.5, 0.5], ["Br", "2i", 0.0734, 0.5601, 0.7868], ["Br", "2i", 0.2217, 0.1539, 0.5602], ["Br", "2i", 0.3086, 0.719, 0.3621], ["Br", "2i", 0.4753, 0.2033, 0.0911]], "relaxed_in": "r²SCAN+rVV10", "starting_structure": "a calculated one from the Alexandria database"}, "values": {"mean_charges_e": {"Cs": 0.87, "Hg": 0.72, "In": 1.5, "Br": -0.48}, "charges_of_unlike_sites_e": {"Br1": -0.51, "Br2": -0.55, "Br3": -0.4, "Br4": -0.44}, "mean_basin_volumes_Å3": {"Cs": 39.2, "Hg": 24.6, "In": 15.3, "Br": 35.9}}, "ground_state": {"method": "r²SCAN+rVV10", "program": "our DFT code", "energy_above_hull_meV_per_atom": 34, "magnetic_order": "none"}, "notes_on_the_results": {"notes": ["The remaining notes are on the crystal's structure and ground state.", "The crystal's relaxation moved far from the starting structure."]}, "run_times": {"this_property": ["Our DFT code, r²SCAN+rVV10 single point with Bader charges (12 atoms, 120 k-points): 24 s on 16 vCPUs (Intel Xeon)."]}}